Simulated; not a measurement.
{"formula": "RbKBiO3", "space_group": "C2/c", "property": "relaxed structure and formation energy", "method": {"name": "r²SCAN", "program": "dft", "known_error": "On oxides and halides in our tests, it missed measured formation enthalpies by 0.07 eV per atom and volumes by 1% on average. Its competing phases and elements may have used any of our builds. Put on one zero, their energies agreed within 0.13 meV per atom in nine of ten, but about one magnetic run in fifty ended in another state."}, "notes": ["A learned potential took the relaxation's first steps, and DFT finished it. No distortion of lower symmetry was looked for, except any that an order of spins or orbitals brings, so the crystal may be unstable against one.", "The values with spin–orbit coupling rest on a further run, with no atom moved. All the others leave it out. In our tests on four compounds of Pb, formation energies lay 0.12 eV per atom below measured enthalpies on average without the coupling, and 0.03 below with it.", "The hull is built from a list of measured and predicted phases of these elements, in the same method. Most of those were relaxed by a learned potential and then loosely by DFT, which in a few left the potential's cell as it was.", "Without spin–orbit coupling, which lowers free atoms of Tl, Pb, Bi and Po, the cohesive energy is too high.", "A label such as O1 counts that element's sites, in the structure's order.", "The formation energy is relative to bcc Rb, bcc K, rhombohedral Bi and O₂ molecules.", "Our list of phases has no other structure of this formula, so none was compared."], "caution": "Some of these results are doubtful; see the notes after them.", "structure": {"cell": {"a": 6.401, "b": 12.849, "c": 6.219, "beta": 100.36}, "sites": [["Rb", "4e", 0, 0.2455, 0.25], ["K", "4e", 0, 0.5809, 0.25], ["Bi", "4e", 0, 0.9406, 0.25], ["O", "4e", 0, 0.7793, 0.25], ["O", "8f", 0.2029, 0.0363, 0.4932]], "relaxed_in": "r²SCAN", "before_relaxation": {"source": "a calculated one from the Alexandria database", "space_group": "C2/c", "cell": {"a": 6.538, "b": 13.062, "c": 6.29, "beta": 99.45}, "sites": [["Rb", "4e", 0, 0.243, 0.25], ["K", "4e", 0, 0.5805, 0.25], ["Bi", "4e", 0, 0.9407, 0.25], ["O", "4e", 0, 0.7793, 0.25], ["O", "8f", 0.2036, 0.0343, 0.4923]]}}, "values": {"formation_energy_eV_per_atom": -1.344, "energy_above_hull_meV_per_atom": 94, "cohesive_energy_eV_per_atom": 3.41, "band_gap_eV": 0.0, "states_at_fermi_level_per_eV_per_atom": 0.17, "unenhanced_sommerfeld_coefficient_mJ_per_K2_per_mol_of_atoms": 0.4, "density_g_per_cm3": 5.04, "volume_Å3_per_atom": 20.96, "magnetic_order": "none", "formation_energy_with_spin_orbit_eV_per_atom": -1.272, "band_gap_with_spin_orbit_eV": 0.0, "states_at_fermi_level_with_spin_orbit_per_eV_per_atom": 0.17, "dimensions_of_bonding": 3, "is_polar": false, "nearest_neighbours_Å": {"Bi–O": 2.07, "K–O": 2.55, "Rb–O": 3.13}, "neighbours": {"Rb": "8 O at 3.13 to 3.60 Å [distorted RbO₈ cube; 2 more O at 4.25 Å]", "K": "5 O (1 at 2.55, 2 at 2.70 and 2 at 2.71 Å) [distorted KO₅ trigonal bipyramid]", "Bi": "5 O (1 at 2.07, 2 at 2.19 and 2 at 2.25 Å) [BiO₅ trigonal bipyramid]", "O1": "1 Bi at 2.07 Å, 1 K at 2.55 Å and 4 Rb (2 at 3.13 and 2 at 3.23 Å)", "O2": "2 Bi at 2.19 and 2.25 Å (103° apart), 2 K at 2.70 and 2.71 Å and 2 Rb at 3.24 and 3.60 Å"}, "shortest_distances_of_other_pairs_Å": {"Bi–Bi": 3.46, "K–Bi": 3.67, "K–K": 3.74, "Rb–K": 3.83, "Rb–Bi": 3.92}, "lowest_mixture_of_other_formulas": [{"formula": "Rb3BiO4", "space_group": "P-1", "share_of_atoms": 0.444, "formation_energy_eV_per_atom": -1.397, "structure_is_by_analogy": true}, {"formula": "KBiO2", "space_group": "C2/c", "share_of_atoms": 0.333, "formation_energy_eV_per_atom": -1.496, "structure_is_from": "the Materials Project"}, {"formula": "K3BiO4", "space_group": "P-1", "share_of_atoms": 0.222, "formation_energy_eV_per_atom": -1.434, "structure_is_from": "the Materials Project"}], "energy_above_that_mixture_meV_per_atom": 94}, "notes_on_the_results": {"notes": ["The states at the Fermi level are averaged over about 0.1 eV. Its bands overlap so little that this average may be what gives it most of them, so they and the Sommerfeld coefficient are only rough.", "Through its 5 O, Bi shares edges with 2 Bi. That count leaves out Rb and K.", "No moments survive from a start with parallel spins. The first, coarse run had moments, which died in the relaxation.", "It has no gap, as the valence and conduction bands overlap, by at least 0.09 eV.", "With spin–orbit coupling it has no gap, as the valence and conduction bands overlap by at least 0.09 eV. Without it there is none, as they overlap by at least 0.09 eV. The two overlaps come from different k-points, so a change in them needn't all be the coupling's.", "Its bands, in r²SCAN, touch or overlap only slightly, and that functional can close a real gap."]}, "run_times": {"relaxation_and_ground_state": ["The learned potential PET-MAD, first guess at the structure, which DFT may not use (12 atoms): 14 s on 4 vCPUs (AMD EPYC).", "r²SCAN single point, 3 runs (12 atoms): from 16 s (90 k-points, light settings) to 27 s (90 k-points, spin-polarised, light settings) on 4 vCPUs (Intel Xeon), summing to 66 s.", "r²SCAN single point (12 atoms, 360 k-points): 17 s on 16 vCPUs (Intel Xeon).", "r²SCAN relaxation, 2 runs (12 atoms, 160 k-points, spin-polarised, 6 steps): 23 to 32 s each on 16 vCPUs (Intel Xeon).", "r²SCAN single point with band energies, 2 runs (12 atoms, 192 k-points): 9 s (bands at 10 k-points) and 15 s (bands at 257 k-points) on 16 vCPUs (Intel Xeon).", "r²SCAN single point with density of states (12 atoms, 90 k-points, 720-point k-mesh for the density of states): 11 s on 16 vCPUs (Intel Xeon).", "r²SCAN+SOC single point with density of states (12 atoms, 90 k-points, 720-point k-mesh for the density of states): 79 s on 16 vCPUs (Intel Xeon).", "r²SCAN+SOC single point with band energies (12 atoms, 90 k-points, bands at 11 k-points): 16 s on 16 vCPUs (Intel Xeon).", "Together these used 59 vCPU-minutes."]}}